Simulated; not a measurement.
{"formula": "DyOsB2", "space_group": "Pnma", "property": "plasma frequency and Fermi velocity", "method": {"name": "r²SCAN", "program": "Our DFT code and BoltzTraP2 26.3.1", "known_error": "In our tests on 28 metals, its plasma frequencies missed the measured ones by 13% in the median and were mostly too high, most of all in the magnets Fe and FeSn, at 1.7 and 2.6 times the measured."}, "notes": ["BoltzTraP2 interpolated the bands from 3289 irreducible k-points. The sums over the Fermi surface are at 300 K, without spin–orbit coupling. The plasma frequency is Drude's, unscreened. All electrons are taken to have one mean free path λ, which isn't calculated. Correlations that make electrons heavier are left out.", "The remaining notes are on the crystal's structure and ground state.", "Dy is calculated as trivalent, with its 4f electrons held in the core, so their moment and levels are left out. Its PAW file is pslibrary's, regenerated with an added f projector that was set by agreement with VASP.", "The ground state's values with spin–orbit coupling are our DFT code's without it, plus the changes that VASP finds in r²SCAN, since our DFT code can't add it with our PAW files that hold 4f electrons in the core."], "structure": {"cell": {"a": 5.871, "b": 5.299, "c": 6.364}, "sites": [["Dy", "4c", 0.0092, 0.25, 0.1647], ["Os", "4c", 0.1771, 0.25, 0.6806], ["B", "8d", 0.137, 0.5822, 0.4598]], "relaxed_in": "r²SCAN", "starting_structure": "a calculated one from the Materials Project"}, "values": {"plasma_frequency_eV": 1.93, "rms_fermi_velocity_1e5_m_per_s": 2.22, "resistivity_times_mean_free_path_1e-16_ohm_m2": 31.8, "lowest_plasma_frequency_eV": 1.7, "highest_plasma_frequency_eV": 2.14, "resistivity_times_mean_free_path_along_best_axis_1e-16_ohm_m2": 27.0, "resistivity_times_mean_free_path_along_worst_axis_1e-16_ohm_m2": 37.3}, "ground_state": {"method": "r²SCAN", "program": "our DFT code", "energy_above_hull_meV_per_atom": 0, "magnetic_order_without_4f_moments": "none"}, "notes_on_the_results": {"notes": ["The plasma frequency is 2.14 eV along a, 1.92 along b and 1.70 along c, with a root mean square of 1.93. On their own k-mesh, these sums have 0.36 states per eV and atom at the Fermi level.", "The resistivity times λ is 27.0 × 10⁻¹⁶ Ω m² along a, 32.9 along b and 37.3 along c, with a harmonic mean of 31.8."]}, "run_times": {"this_property": ["Our DFT code, r²SCAN single point with band energies, 10 runs (16 atoms, 240 k-points): from 10 s (bands at 180 k-points) to 44 s (bands at 1,645 k-points) on 16 vCPUs (AMD EPYC), summing to 3.7 min.", "BoltzTraP2, band interpolation and Boltzmann transport, 4 runs (16 atoms, 4 bands): from 4 s (84 irreducible k-points) to 9 s (1,216 irreducible k-points) on 4 vCPUs (AMD EPYC), summing to 21 s.", "BoltzTraP2, band interpolation and Boltzmann transport (16 atoms, 4 bands, 3,289 irreducible k-points): 38 s on 32 vCPUs (AMD EPYC).", "Together these used 81 vCPU-minutes."]}}